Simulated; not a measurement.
{"formula": "Au3ScO6", "space_group": "P-1", "property": "point defect", "of": {"defect": "interstitial Sc"}, "method": {"name": "HSE06 supercell at one k-point, with the atoms held where r²SCAN left them after a search in PBEsol, and corrected for its size", "program": "VASP 6.6.1, with our DFT code for the band gap and the permittivities, and pydefect 0.10.1 for the correction"}, "notes": ["Charges from +3 to +1 were calculated, in a supercell of 60 atoms whose images lie 9.6 Å apart. There, at one mean-value k-point, away from Γ, VASP relaxed eight defect structures with PBEsol, and then, with r²SCAN, the best at each charge that the defect held. A relaxation stops, often at its first step in the second functional, once it is predicted to gain under 4 meV more in the first or 8 meV in the second, and that gain is counted. One that runs out of steps may have up to 50 meV left. The size correction (after Kumagai and Oba) uses a static permittivity of 9.4 to 12.9 by axis.", "Where Sc has a partly filled d or f shell, its levels are less sure, since its structures and spins come from semilocal functionals, and a hybrid too can misplace such a shell.", "Only its likeliest places were calculated, so a lower one may have been missed. Only the nearest neighbours are listed, so longer bonds may be left out.", "The remaining notes are on the crystal's structure and ground state.", "In our tests on compounds of Rh, Ir, Pd, Pt or Au with oxygen or a halogen, the gap in r²SCAN was typically 30 to 50% narrower than HSE06's, which may itself be too wide."], "caution": "Some of these results are doubtful; see the notes after them.", "structure": {"cell": {"a": 4.367, "b": 5.727, "c": 5.832, "alpha": 67.9, "beta": 87.1, "gamma": 90.82}, "sites": [["Au", "1a", 0, 0, 0], ["Au", "1e", 0.5, 0.5, 0], ["Au", "1f", 0.5, 0, 0.5], ["Sc", "1g", 0, 0.5, 0.5], ["O", "2i", 0.1793, 0.1435, 0.6517], ["O", "2i", 0.2393, 0.6884, 0.154], ["O", "2i", 0.3172, 0.6549, 0.6745]], "relaxed_in": "r²SCAN", "starting_structure": "a guess, made by putting other elements into another crystal's structure, and relaxing or resizing it with learned potentials"}, "values": {"host_band_gap_eV": 2.54, "stable_charges": null, "transition_levels": [{"charges": "+3/+1", "above_valence_band_eV": 1.31, "below_conduction_band_eV": 1.23}, {"charges": "+1/0", "above_valence_band_eV": null, "below_conduction_band_eV": null}]}, "ground_state": {"method": "r²SCAN", "program": "our DFT code", "energy_above_hull_meV_per_atom": 0, "magnetic_order": "none"}, "notes_on_the_results": {"notes": ["VASP then ran HSE06 on four of the defect's structures and on the perfect cell, with the atoms held. Those are the states that were stable in r²SCAN or might become so, with any other spin that lay lowest in PBEsol but that neither of the two could hold, and the hybrid hasn't tested any other charge. The valence-band top is the perfect cell's highest level, moved by r²SCAN's step from its k-point to the true top, and the gap of 2.5 eV is HSE06's by our DFT code. These values leave out spin–orbit coupling, which narrows the ground state's gap by 0.02 eV.", "The study in r²SCAN has these doubts. No charge more negative than +1 was calculated. The defect may rearrange again to take more carriers, so which of those are stable isn't known. The hybrid ran only on its structures, so a level beside a charge of 0 isn't settled here either.", "As the Fermi level rises through the gap, the defect's charge seems to go from +3 to +1, then 0. (+3/+1) lies 1.31 eV above the valence-band top and 1.23 eV below the conduction-band bottom. It takes more than one electron at once (negative U), and there the charge +2 lies 0.14 eV higher. (+1/0) isn't settled: at a charge of 0, its electron might trap itself in so polar a crystal, and no distortion that would trap it was calculated. It isn't known whether the defect can turn negative.", "Counting from the valence-band top, the study from r²SCAN's energies, in the same gap, has (+3/+1) at 1.18 eV; (+1/0) not settled. Not all of that study's levels are settled.", "At a charge of +3, it has 6 O at 2.04 to 2.15 Å, and 2 Sc atoms have moved 0.7 Å away from it. At a charge of +1, it has 4 O at 1.99 to 2.20 Å, and one Au atom has moved 1.8 Å away from it.", "HSE06 often makes so wide a gap too narrow, by a few tenths of an eV or, in the widest, by over 2 eV, so levels may lie further from one edge or both than is given, and one just inside the true gap may be missed."], "on_the_method": {"known_error": "This sort of defect wasn't checked systematically, but donors' levels deeper than 0.1 eV were 0.3 eV from measured ones on average, and anion vacancies' 0.5 eV."}}, "run_times": {"this_property": ["Our DFT code, r²SCAN single point (10 atoms, 72 k-points): 9 s on 4 vCPUs (AMD EPYC).", "Our DFT code, HSE06 single point with band energies (10 atoms, 120 k-points, bands at 4 k-points): 76 s on 16 vCPUs (AMD EPYC).", "Our DFT code, r²SCAN single point with band energies (10 atoms, 140 k-points, bands at 4 k-points): 14 s on 4 vCPUs (AMD EPYC).", "Our DFT code, r²SCAN DFPT Γ-point phonons, permittivity and Born charges with their ground state (10 atoms, 180 k-points, further k-points of its own for the field's response): 63 s on 16 vCPUs (AMD EPYC).", "pydefect, finite-size charge corrections, 22 runs: 1 to 3 s each on 4 vCPUs, summing to 44 s.", "Its runs, timed or not, include those on the perfect crystal, and the semilocal search for the defect's structures."]}}